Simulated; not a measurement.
{"formula": "C10H14N2O5", "space_group": "P1", "property": "Bader charges", "method": {"name": "r²SCAN+rVV10, with Bader's analysis of the density", "program": "our DFT code", "known_error": "In our tests on over 100 crystals, our DFT code's and VASP's mean charges of an element differed by 0.01 e in the median, and by about 0.3 e at most, in perchlorates, where our DFT code's match a calculation with all the electrons."}, "notes": ["Sites are numbered by element in the order of the structure's list, and are given only where an element's atoms differ by 0.05 e or more.", "A Bader charge is not an oxidation state: in a salt it's usually smaller, and in an alloy it also counts how the atoms share the space.", "Our own script averages the atoms' charges, and gives any maximum of the density on a bond between two like atoms of a non-metal or metalloid to those atoms.", "The remaining notes are on the crystal's structure and ground state.", "In a crystal of molecules, the gap in r²SCAN+rVV10 was typically 35 to 45% narrower than by G₀W₀ in our tests."], "structure": {"cell": {"a": 5.708, "b": 9.643, "c": 10.397, "alpha": 107, "beta": 100.12, "gamma": 99.74}, "sites": [["C", "1a", 0, 0, 0], ["C", "1a", 0.0013, 0.1338, 0.227], ["C", "1a", 0.0313, 0.9668, 0.7621], ["C", "1a", 0.0809, 0.474, 0.1052], ["C", "1a", 0.1872, 0.0897, 0.3198], ["C", "1a", 0.1998, 0.5959, 0.8623], ["C", "1a", 0.2131, 0.6376, 0.1838], ["C", "1a", 0.2303, 0.4197, 0.0002], ["C", "1a", 0.2731, 0.7494, 0.4364], ["C", "1a", 0.3502, 0.563, 0.98], ["C", "1a", 0.5052, 0.2349, 0.7224], ["C", "1a", 0.5263, 0.588, 0.3491], ["C", "1a", 0.5717, 0.6807, 0.5941], ["C", "1a", 0.6418, 0.5923, 0.476], ["C", "1a", 0.6799, 0.1379, 0.7352], ["C", "1a", 0.7535, 0.1071, 0.8531], ["C", "1a", 0.7537, 0.0215, 0.1693], ["C", "1a", 0.7787, 0.075, 0.6191], ["C", "1a", 0.7932, 0.9113, 0.041], ["C", "1a", 0.8351, 0.5099, 0.4991], ["H", "1a", 0.0713, 0.4078, 0.1737], ["H", "1a", 0.0873, 0.7111, 0.1951], ["H", "1a", 0.1115, 0.3414, 0.9025], ["H", "1a", 0.1165, 0.0824, 0.4093], ["H", "1a", 0.1527, 0.9468, 0.9904], ["H", "1a", 0.214, 0.9794, 0.2657], ["H", "1a", 0.2047, 0.5121, 0.7651], ["H", "1a", 0.2844, 0.7055, 0.8604], ["H", "1a", 0.3343, 0.8168, 0.6466], ["H", "1a", 0.3409, 0.2743, 0.0775], ["H", "1a", 0.3589, 0.1825, 0.6282], ["H", "1a", 0.4269, 0.2587, 0.8125], ["H", "1a", 0.5263, 0.1711, 0.425], ["H", "1a", 0.5323, 0.5588, 0.9616], ["H", "1a", 0.5201, 0.1448, 0.2097], ["H", "1a", 0.5665, 0.5226, 0.2548], ["H", "1a", 0.5996, 0.3415, 0.7178], ["H", "1a", 0.6265, 0.8686, 0.9586], ["H", "1a", 0.6827, 0.1471, 0.9441], ["H", "1a", 0.7059, 0.9681, 0.2437], ["H", "1a", 0.7725, 0.4216, 0.5399], ["H", "1a", 0.8492, 0.8164, 0.0627], ["H", "1a", 0.8845, 0.4591, 0.4024], ["H", "1a", 0.8681, 0.6263, 0.8117], ["H", "1a", 0.8953, 0.4674, 0.0519], ["H", "1a", 0.9985, 0.5849, 0.5747], ["H", "1a", 0.9816, 0.2451, 0.2817], ["H", "1a", 1.0093, 0.936, 0.5578], ["O", "1a", 0.0815, 0.143, 0.1051], ["O", "1a", 0.1082, 0.8151, 0.4217], ["O", "1a", 0.1912, 0.8972, 0.7737], ["O", "1a", 0.3841, 0.6791, 0.1111], ["O", "1a", 0.4114, 0.1998, 0.3609], ["O", "1a", 0.4191, 0.3561, 0.051], ["O", "1a", 0.5688, 0.0911, 0.1265], ["O", "1a", 0.6555, 0.694, 0.7162], ["O", "1a", 0.726, 0.0899, 0.5039], ["O", "1a", 0.9574, 0.5893, 0.8786], ["N", "1a", 0.346, 0.6621, 0.3273], ["N", "1a", 0.396, 0.757, 0.5646], ["N", "1a", 0.9261, 0.0264, 0.8685], ["N", "1a", 0.9445, 0.9901, 0.6408]], "relaxed_in": "r²SCAN+rVV10", "starting_structure": "a measured one from the Crystallography Open Database"}, "values": {"mean_charges_e": {"C": 0.62, "H": 0.17, "O": -1.19, "N": -1.32}, "charges_of_unlike_sites_e": {"C1": 0.81, "C2": 0.47, "C3": 1.98, "C4": -0.01, "C5": 0.5, "C6": 0.53, "C7": 0.85, "C8": 0.53, "C9": 1.97, "C10": 0.47, "C11": -0.01, "C12": 0.39, "C13": 1.41, "C14": 0.07, "C15": 0.06, "C16": 0.39, "C17": 0.55, "C18": 1.41, "C19": -0.01, "C20": 0.01, "H1": 0.04, "H2": 0.09, "H3": 0.02, "H4": 0.04, "H5": 0.13, "H6": 0.02, "H7": 0.0, "H8": 0.05, "H9": 0.54, "H10": 0.61, "H11": 0.02, "H12": 0.05, "H13": 0.63, "H14": 0.07, "H15": 0.61, "H16": 0.16, "H17": 0.05, "H18": 0.08, "H19": 0.17, "H20": 0.06, "H21": 0.05, "H22": 0.05, "H23": 0.02, "H24": 0.63, "H25": 0.08, "H26": 0.03, "H27": 0.03, "H28": 0.53, "O1": -1.11, "O2": -1.25, "O3": -1.25, "O4": -1.1, "O5": -1.19, "O6": -1.17, "O7": -1.18, "O8": -1.24, "O9": -1.25, "O10": -1.19}, "mean_basin_volumes_Å3": {"C": 7.4, "H": 5.4, "O": 16.1, "N": 12.2}}, "ground_state": {"method": "r²SCAN+rVV10", "program": "our DFT code", "energy_above_hull_meV_per_atom": 185, "magnetic_order": "none"}, "notes_on_the_results": {"notes": ["The basins leave out 3% of the cell, where the density is under 0.001 electrons per bohr³.", "The remaining notes are on the crystal's structure and ground state.", "Its volume ends 6% smaller than in the measured structure from which it began. The calculation leaves out thermal and zero-point expansion."]}, "run_times": {"this_property": ["Our DFT code, r²SCAN+rVV10 single point with Bader charges (62 atoms, 84 k-points): 72 s on 16 vCPUs (Intel Xeon)."]}}